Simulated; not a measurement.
{"formula": "V5O9", "space_group": "P-1", "property": "a calculation that gave no result", "of": {"calculation": "a swap", "settings": {"elements": "electronegative"}}, "method": {"name": "a swap, for the crystal as relaxed in r²SCAN+U (U = 1 eV on V)", "program": "dft"}, "notes": ["Those differ slightly, which adds to the error of any difference between the runs, and can by itself fail a check.", "The remaining notes are on the crystal's structure and ground state.", "r²SCAN+U can choose the wrong magnetic order, or give one to a crystal that really has none."], "caution": "The crystal's structure or ground state is in some doubt; see the notes after the results.", "structure": {"cell": {"a": 5.5, "b": 6.962, "c": 8.405, "alpha": 70.55, "beta": 74.75, "gamma": 71.83}, "sites": [["V", "1a", 0, 0, 0], ["V", "1c", 0, 0.5, 0], ["V", "2i", 0.2659, 0.1832, 0.5754], ["V", "2i", 0.2781, 0.6776, 0.5833], ["V", "2i", 0.3599, 0.6634, 0.1962], ["V", "2i", 0.3594, 0.1449, 0.2125], ["O", "2i", 0.0281, 0.688, 0.756], ["O", "2i", 0.0636, 0.7022, 0.4194], ["O", "2i", 0.0907, 0.696, 0.0789], ["O", "2i", 0.2526, 0.9631, 0.136], ["O", "2i", 0.2873, 0.9961, 0.7942], ["O", "2i", 0.3113, 0.9643, 0.4647], ["O", "2i", 0.3718, 0.3498, 0.9772], ["O", "2i", 0.4087, 0.3488, 0.3269], ["O", "2i", 0.419, 0.3679, 0.633]], "relaxed_in": "r²SCAN+U (U = 1 eV on V)", "starting_structure": "a measured one from the Crystallography Open Database"}, "ground_state": {"method": "r²SCAN+U", "program": "dft", "energy_above_hull_meV_per_atom": 1, "magnetic_order": "ferromagnetic"}, "notes_on_the_results": {"notes": ["It was stopped before it finished.", "The remaining notes are on the crystal's structure and ground state.", "The crystal comes out as a metal with its U, which suits insulators: a U favours moments, and an order of charges or orbitals that would open a gap can be missed."]}, "run_times": {"this_calculation": ["The learned potential PET-OMat, relaxations of a supercell with an antisite pair (84 atoms, 75 defect positions): 5.0 min on 16 vCPUs (AMD EPYC).", "r²SCAN+U relaxation in a fixed cell, unconverged, 15 runs (84 atoms, 18 k-points, spin-polarised): from 41 min (61 steps) to 61 min (62 steps) on 16 vCPUs (AMD EPYC), summing to 13 h.", "r²SCAN+U relaxation in a fixed cell, with its SCF unconverged, 46 runs (84 atoms, 18 k-points, spin-polarised): from 21 min to 3.5 h (25 steps) on 16 vCPUs, summing to 49 h.", "r²SCAN+U relaxation in a fixed cell, 17 runs (84 atoms, 18 k-points, spin-polarised): from 7.0 min (8 steps) to 50 min (57 steps) on 16 vCPUs (AMD EPYC), summing to 4.8 h.", "r²SCAN+U relaxation in a fixed cell, unfinished, 3 runs (84 atoms, 18 k-points, spin-polarised): 5.0 h each on 16 vCPUs (AMD EPYC), summing to 15 h.", "r²SCAN+U relaxation in a fixed cell, unfinished, 7 runs (84 atoms, 18 k-points, spin-polarised): 5.0 h each on 32 vCPUs (AMD EPYC), summing to 35 h.", "r²SCAN+U relaxation in a fixed cell, 7 runs (84 atoms, 18 k-points, spin-polarised): from 2.2 h (20 steps) to 4.2 h (36 steps) on 16 vCPUs (AMD EPYC), summing to 24 h.", "r²SCAN+U single point, 11 runs (spin-polarised): from 2.9 min to 8.5 min (both of those: 84 atoms, 18 k-points) on 16 vCPUs, summing to 44 min.", "r²SCAN+U single point (28 atoms, 54 k-points, spin-polarised): 1.8 min on 4 vCPUs (Intel Xeon 6975P-C).", "r²SCAN+U single point, 2 runs (84 atoms, 18 k-points, spin-polarised): 8.6 to 11 min each on 16 vCPUs (AMD EPYC).", "Together these used 2819 vCPU-hours."]}}